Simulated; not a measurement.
{"formula": "RbMnFeCl5", "space_group": "C2/c", "property": "refractive index and optical absorption", "method": {"name": "r²SCAN+U+rVV10 by independent particles, moved to HSE06's gap, without excitons, local fields, phonons or spin–orbit coupling", "program": "dft", "known_error": "We have no test on magnets, and in our tests on 54 other crystals with direct gaps over 1.2 eV, it missed the refractive index measured below the gap by 3% on average."}, "notes": ["In a magnet one shift for all transitions is crude, and those within an ion's own shell, which colour many such crystals, are missing.", "The onsets share the error of HSE06's gap. In our tests on 44 magnetic insulators of 3d metals, HSE06 missed the measured gap, mostly an edge of absorption, by 0.7 eV on average, and was usually too wide.", "The remaining notes are on the crystal's structure and ground state.", "In our tests on five chlorides and bromides, the gap in r²SCAN with a U was up to 1.5 eV too narrow.", "r²SCAN+U+rVV10 can choose the wrong magnetic order, or give one to a crystal that really has none."], "values": {"refractive_index_at_long_wavelengths": 1.73, "electronic_permittivity": 2.98, "refractive_index_at_589_nm": 1.76, "refractive_index_at_589_nm_by_polarisation": {"along a": 1.74, "at 4° from b": 1.76, "nearly perpendicular to the ab plane": 1.77}, "birefringence_at_long_wavelengths": 0.026, "birefringence_at_589_nm": 0.028, "abbe_number": 34, "onset_of_direct_absorption_at_1_per_μm_eV": 3.97, "onset_above_band_gap_eV": 0.38, "onset_of_direct_absorption_at_10_per_μm_eV": 5.45, "direct_absorption_at_589_nm_per_μm": 0, "efficiency_of_an_ideal_solar_cell_0.5_μm_thick_by_direct_absorption_percent": 0.2}, "structure": {"cell": {"a": 8.542, "b": 11.654, "c": 9.164, "beta": 110.47}, "sites": [["Rb", "4e", 0, 0.3452, 0.25], ["Mn", "4a", 0, 0, 0], ["Fe", "4e", 0, 0.6847, 0.25], ["Cl", "4e", 0, 0.0698, 0.25], ["Cl", "8f", 0.1091, 0.2008, 0.6016], ["Cl", "8f", 0.1886, 0.4269, 0.945]], "relaxed_in": "r²SCAN+U+rVV10 (U = 1.7 eV on Mn and 2.5 eV on Fe)", "starting_structure": "a calculated one from the Alexandria database"}, "ground_state": {"method": "r²SCAN+U+rVV10", "program": "dft", "energy_above_hull_meV_per_atom": 48, "magnetic_order": "antiferromagnetic"}, "notes_on_the_results": {"notes": ["Every transition is moved up by 0.73 eV, which makes the least direct gap 3.59 eV, as in HSE06. That is also its band gap.", "The transition across r²SCAN+U+rVV10's least direct gap is forbidden or nearly so: its Kane energy 2|p|²/m is under 0.01 eV. The first transition at that point whose mean Kane energy is 1 eV or more lies 2.69 eV higher.", "Direct absorption that is under 1 per μm, but can still matter in a thick piece, begins at the least direct gap of 3.59 eV.", "Some polarisation reaches 1 per μm at 3.94 eV, and each has done so by 4.40 eV. But they don't all reach it at once until 4.97 eV.", "Up to 11 eV, the mean ε₂, smoothed by 0.1 eV, has a peak of 0.24 at 4.1 eV."]}, "run_times": {"this_property": ["HSE06 single point with band energies (32 atoms, 8 k-points, bands at 4 k-points, spin-polarised): 1.8 min on 32 vCPUs (Intel Xeon).", "r²SCAN+U+rVV10 single point with independent-particle optics (32 atoms, 48 k-points, 24-point k-mesh for the optics, 343 bands, k·p interpolation between the k-points, spin-polarised): 5.1 min on 16 vCPUs (Intel Xeon).", "r²SCAN+U+rVV10 single point with independent-particle optics (32 atoms, 48 k-points, 1 k-point for the optics, 106 empty bands, spin-polarised): 2.8 min on 16 vCPUs (Intel Xeon).", "Together these used 3.1 vCPU-hours."]}}